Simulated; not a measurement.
{"film": "amorphous In–Ga–Zn oxide (In:Ga:Zn = 5:1:3)", "defect": "an oxygen vacancy", "method": "Plane-wave PAW DFT in VASP 6.6.1, with the potentials In_d, Ga_d_GW, Zn, O and H, at 450 eV, in a periodic amorphous cell of about 72 metal atoms, made self-consistent at the one k-point (¼, ¼, ¼). Each run begins with a rough one in PBEsol, which in a charged cell gives a BRMIX warning, as it starts from neutral atoms. Every run is a single point at a structure that r²SCAN relaxed in our DFT code, in a cell that a learned potential had quenched. A defect's structure is a minimum from a search about one site. It needn't be the lowest there, nor its charge the stable one. The cell has one defect for about 100 O, and a uniform background cancels any charge. Its O are matched to the perfect film's by the least movement, which also names any vacant site, and a distance from the defect is from the nearest of that site and its H. r²SCAN and LAK are meta-GGAs, and HSE06 is a screened hybrid. A shift is a core electron's binding energy, as XPS sees it, less its element's mean in the perfect cell. An initial-state shift has no hole, and is that of the depth of r²SCAN's 1s level, for the metals too. A shift with the hole comes from the cost in total energy of taking an electron from one atom's O 1s, In 3d, Ga 2p or Zn 2p shell and out of the cell, while the valence electrons relax, without spin, and the atoms and the other core electrons are held. That cost less the 1s level's depth is set against its mean over eight O, or two atoms of that metal, drawn at random from the perfect cell, and the difference is added to the initial-state shift. A defect's cell is aligned with the perfect one on the levels of the half of the atoms that lie furthest from the defect. The atoms described are any hydroxyl's O, the nearest metal to any H on metal and, where electrons are trapped, the nearby metal or pair of metals whose spheres gain most s electrons in r²SCAN. Beside an H, those must also match the metals that hold the electrons in our DFT code. If that leaves no O or no metal, the most changed one is added, which is that within 4 Å whose 1s level the defect moves most, up or down. In, Ga and Zn count as bonded to O within 2.65, 2.35 and 2.5 Å, and to H within 2.45, 2.2 and 2.25, and H to O within 1.3.", "film's_making": "The film is modelled by 6 cubic, periodic and stoichiometric cells of 168 atoms, with no surface and no hydrogen of their own. A learned potential cooled each from a melt, at 10 K/ps from 1,900 to 700 K, at no pressure. 2 more of this film's cells were dropped for beginning to crystallise. r²SCAN relaxed the cells to zero pressure, though a cube keeps a shear stress of about 1 GPa, and aged them: it put a vacancy (neutral, and +2) or a proton at each O, or a hydride beside each metal atom, relaxed, undid that and relaxed again, and kept any form that was over 0.04 eV lower with no O–O or metal–metal bond. A wider search can still find lower ones. A sputtered or ALD film isn't made so, and its structure may differ.", "known_errors": "An initial-state shift can have the wrong sign beside a defect: in our first 450 or so defects, r²SCAN's hole added 0.4 to 1.0 eV at a hydroxyl, and took 0.3 to 1.0 eV from a metal with trapped electrons, 0.2 ± 0.1 from a hydride's metal and 0.1 ± 0.2 from an O beside a vacancy. Beside a charged defect that was alone, with no free carriers, the shifts would be roughly 0.2 eV higher for each positive charge and lower for each negative one, which can be 100% of them, and that isn't added. The few drawn atoms leave the zero of the shifts with a hole unsure by about 0.04 eV, or 8% of a shift of 0.5 eV. In five defects' cells, a cutoff of 600 eV or four k-points moved r²SCAN's shifts by at most 0.01 eV, or 2% of their mean size. Between gases, such shifts were within about 5% of those of PySCF with all electrons, though each metal had only two or three gases. No larger cell was tried, and no second code has repeated a film.", "lab_check": "Against hydroxyls' measured O 1s shifts in eight crystalline hydroxides and oxyhydroxides, r²SCAN's were 14% (0.16 eV) off on average, mostly too small, which passes our bar of 25%. LAK's and HSE06's were 12% off. In amorphous InGaZnO₄, ZnGa₂O₄ and ZnAl₂O₄, seven separations of O 1s from a metal's line, less the same in that metal's own oxide, were 92% (0.23 eV) off in r²SCAN, which misses that bar, though the sources themselves scatter by 0.1 to 0.3 eV. The shifts of metal–metal bonds in GaSe and InSe had the right sign and were 33% too small, but are too few for a test. No shift at a vacancy or a hydride was checked.", "series": "XPS shifts: oxygen vacancies in amorphous In–Ga–Zn oxide (In:Ga:Zn = 5:1:3)", "cell": {"name": "cell 2, site 113", "atoms_with_no_defect": "In40 Ga8 Zn24 O96", "side_Å": 12.97, "film's_density_g/cm³": 6.31}, "charge": "+2", "metals_about_the_vacant_site_in_the_perfect_film": "InGaZn2", "atoms_within_4_Å_of_the_defect_or_described_below,_by_their_numbers_in_this_cell,_xyz_in_Å": "the vacant site: 0.00 0.00 0.00; Zn 56: 0.12 1.69 -1.12; O 90: 0.09 -2.01 -1.09; Zn 54: -1.53 -1.08 -1.32; O 82: 1.50 0.66 -1.99; In 36: 2.16 -1.06 -0.93; O 151: -1.10 1.53 1.98; O 76: -1.38 0.64 -2.30; O 80: -0.31 -1.71 2.25; O 89: 1.29 2.50 0.41; Ga 45: -0.43 0.06 2.90; O 124: 1.44 0.26 2.79; O 85: 3.14 0.33 0.41; Ga 47: 2.32 1.43 1.66; O 72: -1.38 2.88 -0.51; O 109: 2.16 -2.32 0.77; O 137: -3.07 -1.30 -0.20; In 37: 0.28 -3.28 0.63; Zn 70: -2.77 1.70 -1.49; In 7: -0.22 3.57 1.52", "about_this_form": ["The film doesn't go back once this defect is undone, so its changes include a lasting rearrangement."], "atoms": [{"line": "O 1s of atom 151", "is": "the most changed O within 4 Å", "neighbours_(and_how_many_O_each_metal_has)": "Ga at 1.86 Å (4 O), In at 2.10 Å (5 O), In at 2.27 Å (6 O)", "from_the_defect_Å": 2.73, "in_the_perfect_film": "Ga at 1.84 Å (4 O), Zn at 2.00 Å (4 O), In at 2.20 Å (6 O), In at 2.44 Å (6 O)", "moved_from_there_Å": 0.29, "initial-state_shift_in_r²SCAN_eV": -0.18, "of_which_the_change_from_the_perfect_film_eV": -0.69, "shift_with_the_hole_eV": {"r²SCAN": -0.16, "LAK": -0.12, "HSE06": -0.16}}, {"line": "Zn 2p of atom 56", "is": "the most changed metal within 4 Å", "neighbours": "O at 1.93, 2.01, 2.09 and 2.17 Å; nearest metal Zn at 2.92 Å", "from_the_defect_Å": 2.03, "in_the_perfect_film": "O at 1.96, 2.00, 2.09, 2.11 and 2.35 Å; nearest metal Zn at 2.97 Å", "moved_from_there_Å": 0.12, "initial-state_shift_in_r²SCAN_eV": 0.68, "of_which_the_change_from_the_perfect_film_eV": 0.65, "shift_with_the_hole_eV": {"r²SCAN": 0.48, "LAK": 0.53, "HSE06": 0.52}}], "other_atoms_within_4_Å": {"columns": "the atom (and its neighbours), its distance from the defect in Å, its initial-state shift in r²SCAN, and the change in that from the perfect film, in eV", "rows": ["O 90 (In2Zn2) 2.28 0.30 0.61", "Zn 54 (4 O, was 5 O) 2.29 -0.16 0.40", "O 82 (InZn2) 2.58 -0.10 0.24", "In 36 (6 O) 2.58 -0.15 0.20", "O 76 (InZn3) 2.76 0.20 0.30", "O 80 (In3Ga) 2.84 -0.09 -0.50", "O 89 (In2GaZn) 2.85 0.23 -0.03", "Ga 45 (4 O) 2.93 -0.12 -0.13", "O 124 (InGa2) 3.15 -0.12 -0.16", "O 85 (In2Ga) 3.18 -0.54 -0.30", "Ga 47 (4 O) 3.19 -0.24 -0.18", "O 72 (In2Zn2, was In3Zn2) 3.24 0.19 -0.13", "O 109 (In3Zn) 3.26 -0.11 0.10", "O 137 (GaZn2) 3.34 -0.26 -0.06", "In 37 (6 O) 3.35 -0.18 0.13", "Zn 70 (4 O) 3.58 0.36 0.16", "In 7 (6 O) 3.89 -0.09 -0.23"]}, "initial-state_shifts_in_r²SCAN_of_the_cell's_95_O": {"mean_change_from_the_perfect_film_of_the_11_within_4_Å_eV": -0.06, "greatest_eV": {"here": 0.98, "at_the_same_sites_in_the_perfect_film": 1.08}, "number_over_+0.8_eV": {"here": 1, "at_the_same_sites_in_the_perfect_film": 2}}, "rough_addition_to_the_shifts_beside_the_defect_if_it_were_alone,_with_no_background_or_free_carriers,_as_a_point_charge_in_the_film's_calculated_static_permittivity_eV": 0.36, "mean_seconds_for_one_hole_on_16_vCPUs,_with_the_last_two_starting_from_r²SCAN's_orbitals": {"the start in PBEsol": 196, "r²SCAN": 362, "LAK": 435, "HSE06": 1970}, "run_times": ["r²SCAN ground state, with core levels and field gradients, in VASP, 2 runs (167 to 168 atoms): 593 to 594 s each on 16 vCPUs (Intel Xeon).", "single points with a core hole in r²SCAN, then LAK, then HSE06, in VASP, 2 runs (167 atoms): 2,258 to 3,671 s each on 16 vCPUs (AMD EPYC, Intel Xeon).", "LAK ground state, with core levels and field gradients, in VASP (167 atoms): 1,483 s on 16 vCPUs (AMD EPYC).", "HSE06 ground state, with core levels and field gradients, in VASP (167 atoms): 2,680 s on 16 vCPUs (Intel Xeon)."]}